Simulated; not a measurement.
{"title": "CH₃* → CH₃(g), at a surface Ga atom on GaP(001)-2×4 with mixed dimers", "sort": "desorption of a radical", "process": "epitaxy on GaP from the vapour, or its doping, pretreatment or contamination", "equation": "CH₃* → CH₃(g)", "surface": "GaP(001)-2×4 with mixed dimers: one Ga–P dimer on a whole layer of paired Ga atoms. It is clean but for the reacting site. The site is the two atoms of one dimer (Ga and P), of which the first bears CH₃ and the second nothing. The step takes place at the first of those two atoms. In the equation, * marks a group on the surface.", "series": [{"series": "desorption of a radical, as the crystal changes (reaction: CH₃* → CH₃(g); face: (001)-2×4 with mixed dimers; cover of the other sites: none; other atom's group: nothing)", "what_changes": "the crystal", "here": "GaP, at a surface Ga atom"}, {"series": "desorption of a radical, as the reaction changes (crystal: GaP; face: (001)-2×4 with mixed dimers; cover of the other sites: none; other atom's group: nothing; at a surface Ga atom)", "what_changes": "the reaction", "here": "CH₃* → CH₃(g)"}, {"series": "desorption of a radical, as the face changes (reaction: CH₃* → CH₃(g); crystal: GaP; cover of the other sites: none; other atom's group: nothing; at a surface Ga atom)", "what_changes": "the face", "here": "(001)-2×4 with mixed dimers"}], "method": {"slab": "The slab has 7 atomic layers, and was built at the bulk's r²SCAN+rVV10 lattice constants. Its lowest two layers are held, as is the underside's ending of H on three dangling bonds in four. The top's reconstruction and cover were chosen, and weren't tested against others. For this record DFT relaxed all but the 56 held atoms of the slab's 128 (Ga₅₀P₅₀CH₂₇), in a periodic cell of 15.38 by 15.38 Å at 90° (2.36 nm²) that is 25 Å high.", "dft": "Plane-wave PAW DFT in our DFT code, with a cutoff of 510 eV (around which the plane waves fade out), the single k-point (0.25, 0.25), Gaussian smearing of 0.02 eV and a dipole correction. Each gas is one molecule in a box, at the same cutoff. Structures were converged on r²SCAN+rVV10's own forces, to 0.03 eV/Å unless a doubt says otherwise, by our optimiser, in which a learned potential only chooses the next point. Each energy is then a single point with a search for lower electronic states, magnetic ones included. The values in HSE06-D3(BJ), rev-vdW-DF2, RPBE and ωB97M-V are such single points on r²SCAN+rVV10's structures, and not those methods' own minima or saddles. RPBE has no dispersion term, so can put a state that dispersion binds, as it does a large adsorbed molecule, far too high.", "search": "Where a state's sites or forms were searched, that was done with the potential PET-MAD (PET-MAD-S 1.6, learned from r²SCAN without spin), with D3(BJ) added. DFT relaxed the lowest few, and its lowest is given, passing over any that were seen to have split or swapped atoms. A lower form may exist.", "warnings": "The optimiser's points go through the program's interface for dynamics, which can warn of a trajectory's energy whenever the search jumps to an unrelated structure. A real change of electronic state at a given structure shows against its single point, and is then listed as a doubt."}, "known_errors": ["Too few measurements were found to check this sort of step. Against the measured barrier to methyl's desorption from GaAs(001), whose face and coverage needn't be ours, r²SCAN+rVV10 was 0.37 eV too low (19% of its size). On the same structures the error was 0.26 eV (13%) in HSE06-D3(BJ), 0.36 eV (18%) in rev-vdW-DF2, 0.74 eV (38%) in RPBE.", "On our structures, mostly of non-metals, VASP's single points repeated 133 of r²SCAN+rVV10's barriers to 0.008 eV on average (1% of their mean size), and 159 reaction energies to 0.012 eV (1%). A finer k-mesh moved such values by under 0.01 eV on average (under 1%), and by 0.17 eV at most.", "Energies are electronic ones, extrapolated to no smearing, with no zero-point, thermal or entropy terms and no spin–orbit coupling. They hold for this slab and coverage, and the slab's size wasn't varied for this case."], "values": [{"quantity": "desorption energy", "definition": "The energy that it takes to break the Ga–C bond and carry the radical to the gas, with the surface relaxed before and after. No path between the two was calculated.", "eV": {"r²SCAN+rVV10": 1.36, "HSE06-D3(BJ)": 1.39, "rev-vdW-DF2": 1.44, "RPBE": 1.15}, "agreement": "The slab's 3 methods with dispersion agree on the sign, and span 0.08 eV, or 6% of r²SCAN+rVV10's value. RPBE, without dispersion, has the same sign as r²SCAN+rVV10."}], "states": {"about": "All of these are r²SCAN+rVV10's, unless a key names another method. An atom's number is its place in the cell, and a bonded neighbour is any atom within about 1.3 times the sum of the covalent radii, which at a saddle can be a mere contact. Atoms' moments are Hirshfeld's. A slab's gap and edges are those of the whole thin slab at its k-points, surface states and underside included, so they aren't the material's own. Those points omit Γ, so they can overstate even the slab's gap, and serve only to compare states. Where a molecule has no bound empty level, its LUMO is a state of its box. The dipole is the whole cell's, and is positive where its positive end is on top.", "each": [{"state": "the surface before", "formula": "Ga₅₀P₅₀CH₂₇", "forms_relaxed_by_dft": 2, "bonded_neighbours_Å": {"Ga2": "C125 1.97, P3 2.50, Ga11 2.53, Ga10 2.53", "C125": "H128 1.09, H127 1.09, H126 1.09, Ga2 1.97"}, "bader_charges_e": {"Ga2": 0.69, "C125": -0.37}, "moments_muB": {"cell": 1.0, "P3": 0.62}, "gap_eV": {"r²SCAN+rVV10": 0.61, "HSE06-D3(BJ)": 1.02}, "band_edges_from_the_vacuum_eV": {"r²SCAN+rVV10": {"highest_filled": -4.9, "lowest_empty": -4.29}, "HSE06-D3(BJ)": {"highest_filled": -5.06, "lowest_empty": -4.05}}, "dipole_e_Å": -0.31, "positions_Å": "Ga2 7.75 6.46 15.28; P3 7.74 8.92 14.82; Ga10 5.77 5.81 13.85; Ga11 9.73 5.84 13.84; C125 7.77 6.17 17.23; H126 7.78 5.09 17.42; H127 8.65 6.62 17.68; H128 6.88 6.60 17.69"}, {"state": "the surface after", "formula": "Ga₅₀P₅₀H₂₄", "forms_relaxed_by_dft": 2, "bonded_neighbours_Å": {"Ga2": "P3 2.37, Ga11 2.51, Ga10 2.51"}, "bader_charges_e": {"Ga2": 0.42}, "gap_eV": {"r²SCAN+rVV10": 1.48, "HSE06-D3(BJ)": 1.94}, "band_edges_from_the_vacuum_eV": {"r²SCAN+rVV10": {"highest_filled": -4.89, "lowest_empty": -3.41}, "HSE06-D3(BJ)": {"highest_filled": -5.05, "lowest_empty": -3.11}}, "dipole_e_Å": -0.3, "positions_Å": "Ga2 7.75 6.79 14.72; P3 7.75 9.13 15.11; Ga10 5.62 5.82 13.80; Ga11 9.88 5.84 13.79"}, {"state": "CH₃ in the gas", "formula": "CH₃", "bonded_neighbours_Å": {"C1": "H4 1.08, H3 1.08, H2 1.08"}, "bader_charges_e": {"C1": -0.1}, "moments_muB": {"molecule": 1.0, "C1": 0.82}, "homo_lumo_gap_eV": {"r²SCAN+rVV10": 3.84, "HSE06-D3(BJ)": 4.4}}]}, "run_times": ["relaxations with the learned potential PET-MAD and D3(BJ), 2 runs (124 to 128 atoms): 48 to 56 s each on 8 vCPUs (Intel Xeon).", "r²SCAN+rVV10 relaxation in our DFT code, with the learned potential PET-MAD choosing the steps, 4 runs (124 to 128 atoms): 104 to 2,925 s each on 16 vCPUs (AMD EPYC 9755, Intel Xeon 6975P-C).", "r²SCAN+rVV10 single point in our DFT code, with a search for lower electronic states, 4 runs (124 to 128 atoms): 132 to 674 s each on 16 vCPUs (AMD EPYC, Intel Xeon).", "rev-vdW-DF2 single point in our DFT code, with a search for lower electronic states, 2 runs (124 to 128 atoms): 182 to 208 s each on 16 vCPUs (AMD EPYC, Intel Xeon).", "RPBE single point in our DFT code, with a search for lower electronic states, 2 runs (124 to 128 atoms): 66 to 339 s each on 16 vCPUs (AMD EPYC, Intel Xeon).", "HSE06-D3(BJ) single point in our DFT code, with a search for lower electronic states (128 atoms): 983 s on 32 vCPUs (Intel Xeon).", "HSE06-D3(BJ) single point in our DFT code, with a search for lower electronic states (124 atoms): 825 s on 16 vCPUs (AMD EPYC).", "a run of our DFT code that needed more memory (124 atoms): 1,163 s on 16 vCPUs (AMD EPYC).", "ωB97M-V single point in our DFT code, with a search for lower electronic states (124 atoms): 1,599 s on 32 vCPUs (AMD EPYC).", "r²SCAN+rVV10 relaxation of a molecule in our DFT code, with the learned potential PET-MAD choosing the steps (4 atoms): 38 s on 8 vCPUs (AMD EPYC).", "r²SCAN+rVV10 single point of a molecule in our DFT code, with a search for lower electronic states (4 atoms): 19 s on 8 vCPUs (AMD EPYC).", "rev-vdW-DF2 single point of a molecule in our DFT code, with a search for lower electronic states (4 atoms): 12 s on 8 vCPUs (AMD EPYC).", "RPBE single point of a molecule in our DFT code, with a search for lower electronic states (4 atoms): 8 s on 8 vCPUs (AMD EPYC).", "HSE06-D3(BJ) single point of a molecule in our DFT code, with a search for lower electronic states (4 atoms): 12 s on 8 vCPUs (AMD EPYC).", "ωB97M-V single point of a molecule in our DFT code, with a search for lower electronic states (4 atoms): 27 s on 8 vCPUs (AMD EPYC)."]}